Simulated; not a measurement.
{"material": "amorphous SiO₂/largely crystalline HfO₂ with an oxide layer of 50% La and 50% Mo", "family": "dipole layers between amorphous silica and largely crystalline hafnia", "design": {"dopant": "La", "codopant": "Mo", "share": 50}, "added_cations_1e14_per_cm2": {"La": 3.63, "Mo": 3.63}, "method": "Learned potentials made this structure. NEP89 quenched the two films, and PET-MAD relaxed them, and then, with every mass set to 25 u, melted the middle of the stack at 5000 K, held it at 3200 K for 4.5 ps, cooled it to 1400 K in 9 ps and then to 100 K, and relaxed it. r²SCAN at 500 eV (PAW, Γ point, dipole correction) then relaxed it for up to 12 steps, towards 0.12 eV/Å. Atoms tagged 0 stayed where the potentials put them, and those tagged 2 moved as one body. The undoped stacks' and crystalline oxides' values were calculated beforehand in the DFT code, with the same PAW files. A threshold shift is the vacuum step of a blank, which is the same stack with a layer of HfO₂, less this stack's.", "check_against_measurements": "This method missed its check: for six elements, differences between mean shifts were 0.32 V off, where 0.25 was allowed and predicting no change gives 0.44. That supports a large change's direction, and not its size. The other quantities are unchecked. No measured shift was compared for Mo.", "limits": "There is no silicon channel, gate metal or fixed charge, and the layer was put at the interface by hand. The potentials have no explicit long-range electrostatics. PET-MAD's energies favour large dipoles more than r²SCAN's do, so it probably exaggerates differences between layers. The slab's free faces can set its gap. The melt's height is fixed by an assumed volume for each oxide, which the added thickness mostly repeats.", "note": "This is one small glass. Its step scatters from glass to glass by 0.6 to 1.2 V, depending on the layer, so only the mean of many is a prediction. A state's shares are as the DFT code divides it among the atoms, and another division would give other shares.", "zero_of_the_shifts": "The blank only adds HfO₂ to HfO₂, which should shift nothing, yet its vacuum step lies 0.26 ± 0.05 V from that of the stack with no layer, for an unknown cause. So the zero of these shifts is unsure by about that much, and those from the blank were mostly more negative than the measured ones.", "threshold_shift_of_all_cells_V": {"mean": -0.446, "standard_error": 0.066, "cells": 127, "mean_from_the_stack_with_no_layer": -0.179}, "r2SCAN": {"vacuum_step_hafnia_less_silica_eV": -2.401, "slab_gap_eV": 1.856, "highest_filled_state_shares": {"O": 0.94, "Si": 0.02, "Hf": 0.0, "La": 0.04, "Mo": 0.0}, "lowest_empty_state_shares": {"O": 0.39, "Si": 0.01, "Hf": 0.02, "La": 0.0, "Mo": 0.58}, "threshold_shift_V": 0.783, "largest_force_left_eV_per_angstrom": 0.943, "dopants": {"La": {"effective_coordination_number": 5.24, "oxygen_bond_angstrom": 2.406, "share_of_its_oxygens_on_Si": 0.5, "share_of_its_oxygens_on_Hf": 0.35}, "Mo": {"effective_coordination_number": 3.93, "oxygen_bond_angstrom": 1.782, "share_of_its_oxygens_on_Si": 0.25, "share_of_its_oxygens_on_Hf": 0.25}}, "Si_O_Si_bridges": 41, "oxygens_on_one_Si": 15, "O_O_bonds": 0}, "structure_from_the_learned_potentials": {"cell_angstrom": [10.5, 10.5, 30.0], "elements": "O O O O Si O Si O O O O O Si O O Si Si Si O Si Si O O O Si O Si O O Si O O O Si O O O O O Si Si O O Si O O O O O Si Si O O O O O O Si Si O Si O O O Si Si O O Si O O Si O O Hf Hf O O O O O O O O O Hf Hf O Hf O Hf Hf Hf Hf O O Hf O Hf O O O O O O O O Hf Hf O Hf Hf Hf O O O Hf O O O O O O Hf O Hf O O O O O O Hf Hf O O O Hf O O O O Hf Hf O O O O La Mo La O La O O O O La O O O O O O O Mo Mo O O Mo", "tags": "10110000110111101011100100001110110111110001000101110100000011100101001011211212112221121211122221221211121222221122222121121111121221211112221211111111111111111111111111", "positions_angstrom": [[2.91, 7.967, 10.351], [8.443, 6.073, 7.764], [3.2, 9.262, 17.5], [4.739, 6.068, 10.519], [9.724, 2.888, 8.246], [2.887, 0.908, 7.95], [4.263, 3.494, 6.918], [10.034, 6.24, 5.754], [0.777, 9.396, 9.986], [4.577, 0.96, 12.242], [4.219, 4.968, 6.251], [9.328, 6.478, 10.374], [3.584, 1.723, 9.164], [7.567, 4.563, 9.853], [9.377, 0.406, 11.591], [7.697, 0.242, 5.775], [9.018, 8.868, 19.575], [8.454, 5.959, 6.131], [2.8, 1.564, 16.862], [8.285, 10.026, 12.411], [2.733, 10.47, 16.424], [3.634, 6.554, 8.113], [2.22, 6.694, 5.948], [8.585, 8.479, 12.042], [1.938, 1.7, 6.864], [7.77, 4.581, 5.541], [6.352, 8.117, 6.035], [4.83, 7.526, 5.891], [6.665, 2.058, 10.157], [6.062, 0.597, 10.549], [9.463, 8.985, 18.001], [3.028, 2.708, 6.162], [8.917, 8.796, 8.913], [8.818, 5.423, 9.227], [8.655, 2.882, 7.058], [9.369, 1.882, 9.462], [5.926, 3.788, 11.977], [1.24, 10.035, 16.013], [2.751, 1.922, 10.595], [9.421, 1.912, 11.054], [7.491, 9.409, 8.418], [9.236, 10.458, 5.332], [0.541, 7.594, 7.849], [3.02, 0.947, 11.924], [6.641, 9.567, 5.303], [3.904, 3.24, 8.51], [10.012, 4.357, 8.88], [6.77, 9.872, 9.752], [6.643, 8.289, 7.618], [3.395, 6.492, 9.732], [7.058, 3.445, 10.939], [2.291, 9.998, 11.939], [7.672, 0.173, 7.409], [9.272, 6.162, 13.012], [0.144, 10.117, 7.616], [0.609, 8.67, 5.448], [5.844, 3.1, 6.747], [0.024, 8.908, 8.697], [0.727, 7.261, 6.249], [7.322, 1.73, 5.223], [9.603, 7.227, 11.796], [8.334, 10.387, 13.975], [2.328, 5.402, 10.257], [1.306, 0.767, 5.692], [0.179, 10.134, 5.986], [1.714, 8.707, 11.099], [0.671, 2.4, 7.664], [8.39, 2.926, 11.771], [3.73, 6.478, 6.515], [7.495, 7.1, 5.489], [4.686, 0.657, 9.66], [7.357, 3.101, 6.13], [2.285, 5.323, 20.751], [2.234, 2.116, 21.071], [7.368, 7.113, 24.349], [1.096, 3.615, 20.68], [7.369, 2.047, 20.178], [8.516, 1.864, 24.777], [0.658, 7.754, 11.932], [8.842, 3.615, 22.964], [5.572, 9.869, 18.709], [8.15, 10.226, 19.942], [3.266, 5.36, 24.774], [0.868, 3.611, 22.771], [0.829, 8.863, 24.729], [1.522, 0.338, 20.687], [9.254, 1.68, 19.398], [8.517, 8.862, 24.777], [6.109, 3.536, 20.604], [6.116, 3.616, 22.764], [3.732, 8.84, 19.564], [3.716, 5.436, 19.275], [1.126, 7.052, 20.663], [7.368, 3.614, 24.35], [3.272, 8.867, 24.773], [6.075, 8.865, 24.718], [4.708, 8.866, 23.244], [2.383, 6.976, 15.218], [9.959, 8.864, 23.255], [3.271, 1.864, 24.773], [7.441, 5.16, 20.651], [3.587, 3.614, 22.956], [8.022, 7.554, 19.78], [2.386, 1.811, 13.236], [2.246, 8.769, 20.975], [3.592, 7.114, 22.964], [2.512, 3.691, 18.805], [4.707, 1.866, 23.243], [7.371, 0.112, 24.35], [0.827, 1.865, 24.732], [9.959, 1.865, 23.256], [2.121, 3.612, 24.354], [6.167, 0.26, 20.497], [5.915, 2.766, 15.742], [8.84, 7.117, 22.958], [6.071, 5.364, 24.721], [2.121, 7.114, 24.354], [6.118, 7.112, 22.762], [0.87, 7.116, 22.77], [4.918, 5.305, 21.048], [3.591, 0.116, 22.957], [3.236, 4.022, 15.341], [3.25, 0.195, 19.729], [2.126, 0.113, 24.355], [2.537, 7.164, 19.032], [6.319, 6.91, 20.672], [0.356, 0.567, 19.042], [10.164, 1.895, 21.19], [5.054, 1.838, 21.103], [0.823, 5.368, 24.722], [5.579, 3.892, 18.69], [8.513, 5.366, 24.773], [4.705, 5.363, 23.246], [7.064, 3.513, 17.115], [6.075, 1.866, 24.717], [4.993, 7.272, 16.16], [10.243, 5.416, 21.182], [9.042, 5.438, 19.385], [5.263, 8.863, 21.08], [8.844, 0.114, 22.964], [0.87, 0.113, 22.774], [6.119, 0.113, 22.764], [5.339, 9.203, 16.808], [9.955, 5.367, 23.249], [10.186, 6.371, 15.808], [7.977, 5.152, 17.794], [8.08, 4.413, 15.289], [0.966, 4.338, 13.733], [5.91, 1.154, 14.241], [2.527, 3.415, 16.935], [9.156, 0.137, 16.118], [0.319, 2.554, 11.65], [3.773, 4.544, 11.774], [0.033, 6.696, 18.961], [6.802, 10.174, 16.075], [4.124, 10.308, 15.519], [10.186, 1.954, 14.542], [0.993, 7.808, 17.156], [8.345, 1.996, 17.501], [10.012, 3.61, 19.266], [10.135, 8.725, 20.803], [7.668, 7.219, 15.148], [0.894, 3.589, 16.615], [5.068, 7.059, 19.137], [6.796, 0.13, 12.019], [8.778, 5.981, 14.824], [3.825, 6.062, 15.44], [4.464, 5.772, 13.864], [3.457, 5.291, 17.243], [0.761, 2.688, 13.413]]}, "structure_after_r2SCAN": {"cell_angstrom": [10.5, 10.5, 30.0], "elements": "O O O O Si O Si O O O O O Si O O Si Si Si O Si Si O O O Si O Si O O Si O O O Si O O O O O Si Si O O Si O O O O O Si Si O O O O O O Si Si O Si O O O Si Si O O Si O O Si O O Hf Hf O O O O O O O O O Hf Hf O Hf O Hf Hf Hf Hf O O Hf O Hf O O O O O O O O Hf Hf O Hf Hf Hf O O O Hf O O O O O O Hf O Hf O O O O O O Hf Hf O O O Hf O O O O Hf Hf O O O O La Mo La O La O O O O La O O O O O O O Mo Mo O O Mo", "tags": "10110000110111101011100100001110110111110001000101110100000011100101001011211212112221121211122221221211121222221122222121121111121221211112221211111111111111111111111111", "positions_angstrom": [[3.059, 8.028, 10.269], [8.443, 6.073, 7.764], [3.613, 10.218, 17.324], [5.053, 6.334, 10.427], [9.724, 2.888, 8.246], [2.887, 0.908, 7.95], [4.263, 3.494, 6.918], [10.034, 6.24, 5.754], [0.843, 9.347, 9.968], [4.907, 0.66, 11.874], [4.219, 4.968, 6.251], [9.494, 6.48, 10.336], [3.727, 1.69, 9.075], [7.641, 4.635, 10.009], [9.781, 0.462, 11.52], [7.697, 0.242, 5.775], [9.4, 9.768, 19.359], [8.454, 5.959, 6.131], [3.049, 2.39, 16.508], [8.695, 10.069, 12.373], [3.092, 11.283, 16.152], [3.634, 6.554, 8.113], [2.22, 6.694, 5.948], [8.801, 8.522, 11.859], [1.938, 1.7, 6.864], [7.77, 4.581, 5.541], [6.352, 8.117, 6.035], [4.83, 7.526, 5.891], [6.708, 2.149, 10.317], [6.14, 0.629, 10.633], [9.941, 9.892, 17.831], [3.028, 2.708, 6.162], [8.922, 8.782, 8.896], [8.859, 5.451, 9.23], [8.655, 2.882, 7.058], [9.323, 1.906, 9.454], [6.233, 3.755, 12.289], [1.668, 10.676, 15.728], [2.904, 1.72, 10.5], [9.649, 1.962, 11.014], [7.491, 9.409, 8.418], [9.236, 10.458, 5.332], [0.541, 7.594, 7.849], [3.299, 0.782, 11.771], [6.641, 9.567, 5.303], [3.904, 3.24, 8.51], [10.012, 4.357, 8.88], [6.878, 9.883, 9.84], [6.643, 8.289, 7.618], [3.614, 6.567, 9.723], [7.26, 3.457, 11.075], [2.448, 9.922, 11.934], [7.672, 0.173, 7.409], [9.485, 6.25, 13.004], [0.144, 10.117, 7.616], [0.609, 8.67, 5.448], [5.844, 3.1, 6.747], [0.024, 8.908, 8.697], [0.727, 7.261, 6.249], [7.322, 1.73, 5.223], [9.79, 7.254, 11.732], [9.212, 10.194, 13.9], [2.7, 5.452, 10.44], [1.306, 0.767, 5.692], [0.179, 10.134, 5.986], [1.841, 8.692, 11.041], [0.671, 2.4, 7.664], [8.631, 2.925, 11.833], [3.73, 6.478, 6.515], [7.495, 7.1, 5.489], [4.978, 0.754, 9.388], [7.357, 3.101, 6.13], [2.693, 6.19, 20.438], [2.738, 3.096, 20.802], [7.845, 8.031, 24.075], [1.472, 4.508, 20.394], [7.616, 3.076, 19.275], [8.993, 2.781, 24.503], [0.863, 7.701, 11.899], [9.319, 4.532, 22.69], [6.091, 10.636, 18.305], [8.519, 11.163, 19.728], [3.742, 6.277, 24.501], [1.345, 4.528, 22.498], [1.306, 9.78, 24.456], [2.23, 1.26, 20.491], [9.758, 2.414, 19.125], [8.994, 9.779, 24.504], [6.542, 4.51, 20.304], [6.593, 4.533, 22.491], [4.206, 9.62, 19.25], [4.117, 6.255, 18.976], [1.522, 7.93, 20.347], [7.845, 4.531, 24.077], [3.748, 9.784, 24.5], [6.552, 9.782, 24.445], [5.184, 9.783, 22.97], [2.863, 7.715, 14.773], [10.436, 9.781, 22.981], [3.748, 2.781, 24.499], [7.892, 6.063, 20.409], [4.064, 4.531, 22.682], [8.408, 8.453, 19.481], [2.826, 1.766, 13.052], [2.698, 9.653, 20.639], [4.069, 8.031, 22.69], [2.786, 4.5, 18.46], [5.184, 2.783, 22.97], [7.848, 1.03, 24.077], [1.304, 2.782, 24.458], [10.436, 2.782, 22.982], [2.598, 4.53, 24.08], [6.415, 1.158, 20.068], [6.292, 3.146, 15.885], [9.317, 8.034, 22.685], [6.548, 6.282, 24.447], [2.598, 8.031, 24.081], [6.595, 8.03, 22.489], [1.347, 8.034, 22.496], [5.355, 6.229, 20.82], [4.068, 1.034, 22.683], [3.918, 4.848, 15.142], [4.149, 1.073, 19.78], [2.602, 1.03, 24.082], [2.898, 8.065, 18.739], [6.74, 7.816, 20.413], [1.01, 1.466, 18.909], [10.547, 2.855, 20.934], [5.634, 2.807, 20.878], [1.3, 6.285, 24.449], [5.653, 4.843, 18.568], [8.99, 6.284, 24.5], [5.182, 6.28, 22.972], [7.556, 3.883, 17.118], [6.552, 2.784, 24.444], [5.349, 8.114, 16.01], [10.664, 6.288, 20.885], [9.437, 6.237, 19.072], [5.769, 9.738, 20.774], [9.321, 1.031, 22.691], [1.346, 1.03, 22.501], [6.596, 1.03, 22.49], [5.748, 10.058, 16.441], [10.432, 6.284, 22.976], [10.428, 6.969, 15.716], [8.224, 5.734, 17.632], [8.488, 4.668, 15.277], [1.897, 4.485, 13.179], [6.208, 1.898, 13.968], [2.906, 4.273, 16.632], [9.707, 0.73, 15.796], [0.583, 2.734, 11.352], [4.256, 5.039, 11.982], [0.428, 7.492, 18.643], [7.174, 10.923, 15.54], [4.453, 11.12, 15.217], [10.742, 2.556, 14.255], [1.493, 8.414, 16.807], [9.081, 2.556, 17.184], [10.397, 4.428, 18.974], [10.52, 9.565, 20.561], [7.784, 7.421, 14.992], [1.34, 4.542, 16.121], [5.439, 7.912, 18.9], [7.242, 0.302, 12.132], [9.045, 6.308, 14.819], [4.309, 6.871, 15.186], [5.101, 6.603, 13.681], [3.576, 6.251, 16.967], [1.345, 2.9, 12.989]]}, "run_times": ["melt and quench of 2 cells with the learned potential PET-MAD, 64 runs (170 atoms): 2,538 to 6,444 s each on 4 vCPUs (AMD EPYC, Intel Xeon).", "r²SCAN relaxation, 128 runs (170 atoms): 143 to 1,009 s each on 16 vCPUs (AMD EPYC, Intel Xeon).", "HSE06 single point, 4 runs (170 atoms): 505 to 1,265 s each on 16 vCPUs (AMD EPYC, Intel Xeon)."]}